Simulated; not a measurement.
{"fragment": "C2H2", "formula": "C2H2", "face": "ZrSi₂(021)", "about": "Part of a network of reactions for the thermal atomic layer deposition of ZrSi2 on itself. The slab was cut from the crystal at rev-vdW-DF2's lattice (a = 3.698, b = 14.789, c = 3.674 Å), and is 8.9 Å thick, with its lowest 56% of atoms held and Si outermost. In rev-vdW-DF2 it had the lowest surface energy, by only 2.8%, of 36 endings of 9 low-index faces that aren't polar, each in its smallest cell, at chemical potentials midway between those of the film's equilibria with its two neighbouring solids. In rev-vdW-DF2's tests of this slab with Cl, CO and an adatom, a finer k-mesh than the energies' moved an energy of adsorption by up to 0.02 eV (1.3%), a wider cell (where the site was the same) by 0.03 eV (2.3%), and more held layers by 0.10 eV (7.1%), where the percentages are of those energies' mean size. By rev-vdW-DF2's static energies this ending would take up more Si even at the film's Si-poor limit, so a lone fragment here binds to a face that would probably be partly covered.", "method": "Plane-wave PAW DFT. rev-vdW-DF2 made the structures and vibrations, from starts that learned potentials proposed, and r²SCAN+rVV10, optB88-vdW and RPBE are single points on those structures. optB88-vdW is close kin to rev-vdW-DF2, so their agreement shows little, and RPBE has no dispersion, so it binds large fragments too weakly. A star marks what is adsorbed. Each fragment is alone in its cell on a clean face, where a film that grows is crowded and rough. Energies are electronic, with no zero-point energy unless they say so. The slab is Zr18Si36, with its lowest 30 atoms held, in a cell of 0.92 nm² by 25 Å, with a dipole correction. Its k-mesh is 2×2 shifted for structures and 3×3 for energies, which are extrapolated from a Gaussian smearing of 0.2 eV. Each energy had a search for lower electronic states. rev-vdW-DF2's also tested for a magnet, and the other methods have spin only where it found one. Free molecules and solids were relaxed in rev-vdW-DF2 too, in cells and meshes of their own, and each method has one cutoff for them and the slab. Atoms count as bonded within 1.22 times the sum of their covalent radii plus 0.1 Å, and hollows of different stacking aren't told apart. Wavenumbers are with the slab held still, so by the reduced mass the stretch of a bond to one of its atoms is too low, by up to about half where that atom is much the lighter.", "search": "The learned potential PET-MAD relaxed 40 starts, which were made by docking it at random sites. It then tried 16 changes to the lowest. Another learned potential relaxed 96 more starts. DFT relaxed 3 of the proposed structures.", "known_errors": ["Against 9 binding energies of H, O and small molecules on Ru, Rh and Ir, derived from measurements, the mean absolute error was 0.33 eV (29% of the mean size) in rev-vdW-DF2, 0.49 (43%) in r²SCAN+rVV10, 0.33 (29%) in optB88-vdW and 0.29 (25%) in RPBE. In rev-vdW-DF2, all of them were too strong. RPBE's error is mostly that of NH₃ and two alkanes, which it binds too weakly or not at all. In rev-vdW-DF2, 7 differences between them of over 0.2 eV (0.61 on average) were 25% off, and 100% had the right sign. So rev-vdW-DF2 missed our pass mark (0.2 eV and 25%, with differences under 50% off and 85% right in sign). Trends between faces are barely tested. No measured case had a halogen, a precursor or a large ligand, or was on Mo or a compound.", "A random 75 early fragments were searched again, about three times as hard and from another seed. In rev-vdW-DF2 that found a state over 0.1 eV lower (3% of a mean formation energy) in 6 of them, by at most 0.8 eV. The larger ones among them had had about 50 to 65 starts on PET-MAD, where later ones have 112."], "adsorption_energy_eV": {"reaction": "C2H2(g) → C2H2*", "rev-vdW-DF2": -2.54, "r²SCAN+rVV10": -2.76, "optB88-vdW": -2.46, "RPBE": -1.9, "range": "0.86 eV, 36% of their mean size (0.30 eV without RPBE)", "signs": "agree"}, "formation_energy_eV": {"reaction": "2 CH4(g) → C2H2* + 3 H2(g)", "rev-vdW-DF2": 1.97, "r²SCAN+rVV10": 2.15, "optB88-vdW": 1.97, "RPBE": 2.64, "range": "0.67 eV, 31% of their mean size (0.18 eV without RPBE)", "signs": "agree"}, "desorption": {"about": "Whole, by detailed balance with an ideal gas, assuming that every collision sticks with no barrier, on 15 sites a nm². It may react sooner. The adsorbate's atoms vibrate harmonically on a rigid slab, with imaginary modes and those under 50 cm⁻¹ raised to that, which understates the entropy of what is loosely bound.", "°C": [200, 300, 400], "rev-vdW-DF2_zero_point_change_on_adsorbing_eV": 0.11, "free_energy_of_adsorption_at_10_Pa_eV": {"rev-vdW-DF2": [-1.25, -0.99, -0.73], "r²SCAN+rVV10": [-1.47, -1.21, -0.95], "optB88-vdW": [-1.17, -0.91, -0.65], "RPBE": [-0.61, -0.35, -0.09]}, "log10_rate_constant_per_s": {"rev-vdW-DF2": [-9.1, -4.5, -1.3], "r²SCAN+rVV10": [-11.5, -6.5, -3.0], "optB88-vdW": [-8.3, -3.9, -0.8], "RPBE": [-2.3, 1.1, 3.5], "range": [9.2, 7.6, 6.5], "range_without_RPBE": [3.2, 2.6, 2.2]}}, "in_rev-vdW-DF2": {"bonded": "C to 1 Si and 1 Zr (×2)", "bonds_to_the_slab_Å": {"C1–Si(s)": [1.89], "C1–Zr(s)": [2.59], "C3–Si(s)": [1.89], "C3–Zr(s)": [2.59]}, "own_bonds_Å": {"C1–H2": 1.1, "C1–C3": 1.38, "C3–H4": 1.1}, "bader_charge_e": -1.51, "bader_charges_e": {"C1": -0.8, "H2": 0.04, "C3": -0.8, "H4": 0.04}, "work_function_eV": {"clean": 4.95, "with_it": 4.57}, "d_band_centre_of_the_bonded_atoms_when_clean_eV": 1.29, "largest_move_of_a_slab_atom_Å": 0.08, "wavenumbers_cm-1": "212 330 363 469 605 688 888 1063 1215 1327 2989 3008", "poses_and_their_eV_above_it_on_the_structures_mesh": [["C to 1 Si and 1 Zr (×2)", 0.0], ["C to 1 Si and 1 Zr (×2)", 0.43]], "structure_Å": "C1 0.00 0.00 0.91; H2 0.70 0.16 1.74; C3 -0.77 -1.15 0.91; H4 -0.65 -1.86 1.74; Zr(s) 0.69 -1.30 -1.23; Si(s) 0.00 1.32 -0.45; Si(s) -1.99 -1.64 -0.45"}, "run_times": ["a search for a fragment's poses with the learned potential PET-MAD (58 atoms): 183 s on 16 vCPUs (Intel Xeon).", "relaxations with a learned potential, and not DFT (58 atoms): 16 s on one shared H100.", "rev-vdW-DF2 relaxation of a slab, 4 runs (54 to 58 atoms): 18 to 75 s each on 16 vCPUs (AMD EPYC).", "rev-vdW-DF2 single point on a slab, with a search for lower electronic states, 3 runs (54 to 58 atoms): 11 to 145 s each on 16 vCPUs (AMD EPYC, Intel Xeon).", "r²SCAN+rVV10 single point on a slab, with a search for lower electronic states, 2 runs (54 to 58 atoms): 105 to 159 s each on 16 vCPUs (Intel Xeon).", "optB88-vdW single point on a slab, with a search for lower electronic states, 2 runs (54 to 58 atoms): 32 to 50 s each on 16 vCPUs (AMD EPYC, Intel Xeon).", "RPBE single point on a slab, with a search for lower electronic states, 2 runs (54 to 58 atoms): 16 to 46 s each on 16 vCPUs (AMD EPYC, Intel Xeon).", "rev-vdW-DF2 force constants of an adsorbate by finite differences in the DFT code (58 atoms): 177 s on 16 vCPUs (AMD EPYC)."]}